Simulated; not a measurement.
{"formula": "Ir6Sn5B2", "space_group": "P-62m", "property": "surface energy and work function", "of": {"face": "(1 0 -1 1)", "terminations": ["Ir2SnB, with Sn at 0.67 Å beneath it as cut", "Sn, with Ir at 0.35 Å beneath it as cut"]}, "method": {"name": "r²SCAN on a slab", "program": "dft", "known_error": "In our r²SCAN tests, work functions were 0.2 eV too low on average and up to 0.7 (37 faces of 16 crystals), and five elements' mean surface energies within 21% of measurement; compounds' are untested."}, "notes": ["The surface stress is rough: in our test on one face of a metal, it went from 0.8 to 1.9 N/m with the mesh and the thickness.", "The slab's two sides differ, so its energy and stress are their means, and any pair of numbers is in the order of the terminations.", "The slab is bare and stoichiometric. A learned potential (PET-OMat) chose its cut and starting positions, from which r²SCAN relaxed it, with its middle held. A reconstruction may have been missed, and no other thickness was tried.", "The values leave out spin–orbit coupling."], "structure": {"cell": {"a": 6.645, "c": 5.611}, "sites": [["Ir", "6i", 0.2536, 0, 0.2456], ["Sn", "2c", "1/3", "2/3", 0], ["Sn", "3g", 0.597, 0, 0.5], ["B", "1a", 0, 0, 0], ["B", "1b", 0, 0, 0.5]], "relaxed_in": "r²SCAN", "starting_structure": "a measured one from the Crystallography Open Database", "slab": {"atoms": 39, "thickness_A": 12.1, "surface_cell": {"a": 6.64, "b": 8.7, "gamma": 67.5}}}, "values": {"mean_surface_energy_J_per_m2": 1.59, "work_function_eV": [4.63, 4.63], "mean_tensile_surface_stress_averaged_over_directions_N_per_m": 2.0, "outer_atoms_move_out_from_slab_middle_A": [{"Ir": -0.13, "Sn": 0.07, "B": -0.16}, {"Sn": -0.29}]}, "ground_state": {"method": "r²SCAN", "program": "dft", "energy_above_hull_meV_per_atom": 0, "magnetic_order": "none"}, "notes_on_the_results": {"notes": ["The cut breaks 18.7 Ir–Sn (2.69 to 2.87 Å), 9.4 Ir–Ir (2.76 to 2.92 Å), 5.6 Ir–B (2.18 to 2.21 Å) and 1.9 Sn–B (2.68 Å) bonds per nm², besides 11.2 Sn–Sn (3.46 Å) contacts, for the two new faces together.", "Another cut of this face gives 1.62 J/m², as the mean of its two sides."]}, "run_times": {"this_property": ["The learned potential PET-OMat, first guess at the structure, which DFT may not use (13 atoms): 13 s on 4 vCPUs (AMD EPYC).", "The learned potential PET-OMat, screening and relaxations of candidate slabs, 3 runs (at most 112 atoms): from 94 s (1 face) to 4.5 min (12 faces) on 16 vCPUs (AMD EPYC), summing to 8.0 min.", "r²SCAN relaxation in a fixed cell, 5 runs (cell with vacuum): from 57 s (26 atoms, 42 k-points, 5 steps) to 4.6 min (78 atoms, 15 k-points, 6 steps) on 16 vCPUs (AMD EPYC), summing to 13 min.", "r²SCAN single point, 10 runs: from 30 s (13 atoms, 1,000 k-points) to 5.6 min (78 atoms, 35 k-points, cell with vacuum) on 16 vCPUs (AMD EPYC), summing to 22 min.", "Together these used 12 vCPU-hours.", "These runs were for 5 cuts of its faces together."]}}